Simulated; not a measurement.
{"film": "amorphous ZrO₂", "guest": "Ge", "method": "Plane-wave PAW DFT in our DFT code, at Γ, in fixed periodic cells with one added atom of the guest. Many starts were proposed by a learned potential, and r²SCAN found every structure here, with a cutoff of 330 eV, coarse grids and a held total spin. Energies are single points at those structures, with a free spin and the program's search for lower electronic states, in r²SCAN, r²SCAN+rVV10 and PBEsol at 570 eV, and in HSE06 and DD-PBE0 at 510 eV. (The cutoffs are smooth, and the program's warnings quote their upper ends, 10% higher.) Another method may prefer another site, spin or path than r²SCAN's. DD-PBE0 is PBE0 with 1/ε∞ of exact exchange, here 0.22. A full shell with a wide gap was tested for a magnetic state only in r²SCAN. There is no spin–orbit coupling, and no thermal or zero-point term. A cell's highest filled and lowest empty Kohn–Sham levels are given where they lie at the guest, shifted for its images, which can put them outside the gap.", "cells": "The film is modelled by 6 periodic cells, with no surface, which were chosen from 12 for a low energy and a wide gap. First the learned potential PET-MAD-S 1.6 quenched them from the melt at a median rate of about 70 K/ps, with springs to keep hot anions from pairing. r²SCAN, in an earlier build of our DFT code, then aged each by keeping whichever of over 100 local disturbances lowered it, and r²SCAN+rVV10 relaxed it to zero stress. This record uses 3 of them.", "check_against_measurements": "We found no measured energy of solution or charge level to check these against. Ten ions' bonds in silica, two silicate glasses and As₂Se₃ were a mean of 3.7% from those in X-ray absorption, and mostly too long, which missed our mark of 3%. The measured ions have compensating charges nearby, which these lack, and six are in a glass of another composition.", "known_errors": "Cells scatter by a median 0.14 eV, and in 10 trials another seed's first search moved the stablest energy by a mean of 0.15 eV (each about 6% of a typical one), and at worst by 0.65 eV. In cells four times as large, 9 energies at charge +1 moved by a mean of 0.02 eV (about 1%), 16 at +2 by 0.10 eV (2%), and 10 at higher charges by 0.25 eV (5%), and at worst by 0.53 eV. About a tenth of charged sites have a potential that is centred away from the guest, and can be further off. VASP's r²SCAN, at the same structures, differed from 21 energies of solution by a mean of 0.04 eV (1.5%). A search twice as hard found a site over 0.1 eV lower for 16 of 81 charges, and ended that much higher for 3. Real films have rarer and deeper sites, and other defects, than a few small cells do, and their density may differ.", "film_alone": {"atoms_in_a_cell": {"O": 72, "Zr": 36}, "density_g_per_cm3": 5.51, "r²SCAN_permittivity_at_Γ_as_a_median_of_three_cells": {"static": 21.48, "optical": 4.61}, "gap_at_Γ_eV": {"r²SCAN": 4.1, "r²SCAN+rVV10": 4.09, "PBEsol": 3.59, "HSE06": 5.17, "DD-PBE0": 5.66}}, "definitions": "An energy of solution is that of moving one atom from its own crystal (diamond-type Ge, relaxed in each semilocal method on a dense mesh), or from the vacuum, to the lowest site found in a cell. Any electrons go to or from the middle of that method's gap. A real contact sets another Fermi level, and each eV higher adds the charge × 1 eV, so a negative energy needn't mean that the metal dissolves. A charge is the whole cell's, and needn't be the guest's oxidation state. Its images are corrected by Kumagai and Oba's scheme. Charges from 0 to +4 were tried. A learned potential relaxed over 100 starts in a cell, in its voids and its bonds, and at each charge r²SCAN relaxed the lowest few and some others. In cell 1 r²SCAN also started from low sites found there for Co, Ru and Cu. In cell 2 r²SCAN also started from low sites found there for Mo, Ti and Sn. In cell 3 r²SCAN also started from low sites found there for Ti and Co. The guest replaces no atom, so a slow reaction with the film could end lower. A charge has values only if r²SCAN leaves no loose electron, hole or spin in the film in at least half of the cells, though the film's own bonds may take up or give a pair of electrons. A level under 0 or over the gap lies in a band. Two of the film's atoms count as bonded up to 0.33 Å over their covalent radii's sum, unless both are Si, Ge, B or P and they share two or more N, O or C neighbours. A bond is listed as broken or made only if their distance also changes by over 0.5 Å, and a metal's contacts with metals, Si or Ge aren't listed.", "stablest_charge_at_mid-gap": {"r²SCAN": "+4", "r²SCAN+rVV10": "+4", "PBEsol": "+4", "HSE06": "+4", "DD-PBE0": "+4"}, "its_mean_energy_of_solution_eV": {"from_its_crystal": {"r²SCAN": -0.78, "r²SCAN+rVV10": -0.98, "PBEsol": -0.78}, "from_the_free_atom": {"r²SCAN": -4.66, "r²SCAN+rVV10": -5.04, "PBEsol": -4.93, "HSE06": -5.38, "DD-PBE0": -5.22}}, "references'_moments_μB": {"the_free_atom": 2.0}, "mean_charge_levels_over_the_valence_edge_eV": {"r²SCAN": {"+4/+2": 2.34, "+2/0": 3.37}, "r²SCAN+rVV10": {"+4/+2": 2.32, "+2/0": 3.36}, "PBEsol": {"+4/+2": 1.98, "+2/0": 2.97}, "HSE06": {"+4/+2": 3.16, "+2/0": 4.1}, "DD-PBE0": {"+4/+2": 3.35, "+2/0": 4.32}}, "methods_agree_on": {"the_stablest_charge": true, "the_sign_from_its_crystal": true, "the_sign_from_the_free_atom": true}, "by_charge": {"0": {"mean_from_its_crystal_eV": {"r²SCAN": 2.44, "r²SCAN+rVV10": 2.2, "PBEsol": 1.94}, "mean_from_the_free_atom_eV": {"r²SCAN": -1.44, "r²SCAN+rVV10": -1.86, "PBEsol": -2.21, "HSE06": -1.19, "DD-PBE0": -1.2}, "r²SCAN_lowest_sites": {"cell 1": {"from_its_crystal_eV": 2.44, "the_same_in_VASP_6.6.1_eV": 2.48, "film's_bonds_changed": {"broken": {"Zr–O": 8}, "made": {"Zr–O": 5}}, "neighbours_Å": "O 1.87, O 1.90, O 2.34, Zr 2.67, Zr 2.84, Zr 2.87", "guest's_Bader_charge_e": 0.52, "cell's_moment_μB": 0, "highest_filled_level": {"over_the_film's_valence_edge_eV": 2.42, "share_on_the_guest": 0.33}, "atoms_within_3.6_Å_of_the_guest_xyz": "O 0.08 -0.04 1.87; O 0.39 -1.79 -0.52; O -0.84 -0.26 -2.17; Zr -2.55 0.66 -0.41; Zr 1.32 -0.06 -2.51; Zr 2.52 1.36 0.09; O -1.96 1.87 1.18; O -1.35 2.25 -1.63; O 0.97 2.96 0.40; O -2.90 -0.62 1.05; O 2.92 -0.51 -1.25; O 1.76 1.99 -1.85; O 2.75 0.08 1.73; Zr -1.85 0.30 2.69; Zr -0.88 -2.44 -2.21; Zr 1.43 -1.05 3.02; O 0.82 -2.77 2.13"}, "cell 2": {"from_its_crystal_eV": 2.6, "film's_bonds_changed": {"broken": {"Zr–O": 6}, "made": {"Zr–O": 8}}, "neighbours_Å": "O 1.89, O 1.91, O 1.94, Zr 3.13", "guest's_Bader_charge_e": 1.36, "cell's_moment_μB": 0, "atoms_within_3.6_Å_of_the_guest_xyz": "O 1.40 -1.07 -0.71; O 0.21 -0.01 1.89; O 1.42 1.29 0.27; O -0.48 0.36 -2.68; O -0.87 -2.53 -0.99; Zr 0.78 1.97 2.20; Zr -2.57 -1.79 -0.13; O -1.01 2.61 1.48; Zr 3.14 0.13 -0.43; O 0.00 3.07 -1.27; O -2.33 -1.45 1.90; O -3.15 -0.24 -1.28; O 2.25 1.48 -2.12; Zr 1.22 -3.13 -0.96; Zr -1.10 -0.63 3.37"}, "cell 3": {"from_its_crystal_eV": 2.27, "film's_bonds_changed": "none", "neighbours_Å": "O 1.94, O 2.08, Zr 2.88", "guest's_Bader_charge_e": 0.44, "cell's_moment_μB": 0, "highest_filled_level": {"over_the_film's_valence_edge_eV": 2.42, "share_on_the_guest": 0.36}, "atoms_within_3.6_Å_of_the_guest_xyz": "O -0.15 0.54 1.86; O -1.14 1.72 -0.28; O -0.02 -1.06 -2.40; O 0.18 -2.75 0.10; Zr -1.34 -2.16 -1.34; Zr 1.59 1.77 1.84; O 1.56 2.65 -0.41; O -2.86 -0.58 -1.21; Zr -0.05 2.65 -1.81; Zr -1.93 1.82 1.87; O 3.23 0.45 0.91; O -2.36 -2.51 0.44; O -2.59 -0.28 2.36; Zr 3.10 1.29 -1.08"}}}, "+2": {"mean_from_its_crystal_eV": {"r²SCAN": -0.19, "r²SCAN+rVV10": -0.43, "PBEsol": -0.4}, "mean_from_the_free_atom_eV": {"r²SCAN": -4.07, "r²SCAN+rVV10": -4.49, "PBEsol": -4.55, "HSE06": -4.23, "DD-PBE0": -4.18}, "r²SCAN_lowest_sites": {"cell 1": {"from_its_crystal_eV": 0.3, "the_same_in_VASP_6.6.1_eV": 0.35, "charge_correction_in_that_eV": 0.3, "film's_bonds_changed": {"broken": {"Zr–O": 1}}, "neighbours_Å": "O 1.86, O 1.88, O 1.91, Zr 2.86", "guest's_Bader_charge_e": 1.37, "cell's_moment_μB": 0, "highest_filled_level": {"over_the_film's_valence_edge_eV": 0.74, "share_on_the_guest": 0.31}, "atoms_within_3.6_Å_of_the_guest_xyz": "O -0.65 1.74 -0.14; O -0.44 -0.15 -1.83; O -1.34 -1.29 0.46; O 1.63 -1.42 1.68; O -1.59 0.79 2.20; Zr 2.81 -0.19 0.51; O 2.31 1.62 -0.83; O 0.68 -2.62 -1.14; O 2.06 1.25 1.83; O 2.70 -0.86 -1.42; Zr 0.09 -3.07 0.84; Zr 1.71 0.62 -2.63; Zr -2.50 0.55 -1.91; Zr 0.84 3.21 -0.69; O 0.40 2.27 -2.55; Zr -2.00 2.64 1.20; O -3.25 1.34 -0.11; Zr -2.37 -1.12 2.39; Zr -0.48 -1.99 -2.91"}, "cell 2": {"from_its_crystal_eV": -0.29, "charge_correction_in_that_eV": 0.23, "film's_bonds_changed": {"broken": {"Zr–O": 4}, "made": {"Zr–O": 6}}, "neighbours_Å": "O 1.88, O 1.94, O 1.95, Zr 3.10", "guest's_Bader_charge_e": 1.38, "cell's_moment_μB": 0, "highest_filled_level": {"over_the_film's_valence_edge_eV": 0.65, "share_on_the_guest": 0.39}, "atoms_within_3.6_Å_of_the_guest_xyz": "O 1.38 -1.07 -0.68; O 1.42 1.28 0.31; O 0.21 -0.04 1.94; O -0.48 0.39 -2.65; O -0.88 -2.51 -0.91; Zr 0.78 1.97 2.23; Zr -2.58 -1.72 -0.09; O -1.04 2.55 1.51; Zr 3.13 0.12 -0.42; O -0.02 3.04 -1.24; O -3.13 -0.14 -1.21; O -2.39 -1.37 1.95; O 2.24 1.47 -2.08; Zr 1.20 -3.13 -0.92; Zr -1.08 -0.54 3.38"}, "cell 3": {"from_its_crystal_eV": -0.59, "charge_correction_in_that_eV": 0.12, "film's_bonds_changed": {"broken": {"Zr–O": 11}, "made": {"Zr–O": 9}}, "neighbours_Å": "O 1.85, O 1.88, O 1.98, O 2.45, Zr 2.83", "guest's_Bader_charge_e": 1.4, "cell's_moment_μB": 0, "highest_filled_level": {"over_the_film's_valence_edge_eV": 0.71, "share_on_the_guest": 0.32}, "atoms_within_3.6_Å_of_the_guest_xyz": "O 0.96 0.22 1.57; O 1.38 -0.98 -0.81; O -0.85 -1.55 0.90; O -1.62 1.14 1.44; O -0.23 0.10 -2.75; Zr -1.24 1.84 -1.76; O 0.48 2.68 -0.83; Zr 0.67 -1.81 2.57; Zr 0.62 -1.83 -2.58; Zr -0.17 1.51 2.97; Zr -2.60 -0.54 2.03; O -3.02 0.75 -1.38; O 1.64 -2.91 1.22; O -0.98 -0.69 3.37"}}}, "+3": {"mean_from_its_crystal_eV": {"r²SCAN": 0.38, "r²SCAN+rVV10": 0.15, "PBEsol": 0.26}, "mean_from_the_free_atom_eV": {"r²SCAN": -3.5, "r²SCAN+rVV10": -3.91, "PBEsol": -3.89, "HSE06": -3.81, "DD-PBE0": -3.71}, "r²SCAN_lowest_sites": {"cell 1": {"from_its_crystal_eV": 1.01, "the_same_in_VASP_6.6.1_eV": 1.09, "charge_correction_in_that_eV": 0.66, "film's_bonds_changed": {"broken": {"Zr–O": 1}}, "neighbours_Å": "O 1.80, O 1.83, O 1.85, O 2.31", "guest's_Bader_charge_e": 1.81, "cell's_moment_μB": 1.0, "guest's_Hirshfeld_moment_μB": 0.33, "highest_filled_level": {"over_the_film's_valence_edge_eV": 0.95, "share_on_the_guest": 0.32}, "lowest_empty_level": {"over_the_film's_valence_edge_eV": 2.25, "share_on_the_guest": 0.32}, "atoms_within_3.6_Å_of_the_guest_xyz": "O -0.42 1.75 0.00; O -1.29 -1.22 0.43; O -0.37 -0.09 -1.81; O 1.38 -1.18 1.42; O -1.58 0.84 2.19; O 0.70 -2.56 -1.21; Zr 2.96 -0.09 0.43; O 2.38 1.66 -0.88; O 2.13 1.32 1.74; Zr 0.09 -3.03 0.77; O 2.72 -0.80 -1.47; Zr -2.48 0.59 -2.02; Zr 1.76 0.69 -2.69; O -3.11 1.41 -0.17; O 0.42 2.31 -2.56; Zr 0.92 3.28 -0.74; Zr -2.35 -1.06 2.38; Zr -1.90 2.71 1.17; Zr -0.43 -1.93 -2.97"}, "cell 2": {"from_its_crystal_eV": -0.04, "charge_correction_in_that_eV": 0.48, "film's_bonds_changed": {"broken": {"Zr–O": 16}, "made": {"Zr–O": 16}}, "neighbours_Å": "O 1.77, O 1.78, O 1.78, O 1.78", "guest's_Bader_charge_e": 2.49, "cell's_moment_μB": 1.0, "atoms_within_3.6_Å_of_the_guest_xyz": "O 0.89 -1.53 -0.04; O -0.80 0.16 -1.58; O -1.29 0.07 1.23; O 1.22 1.22 0.44; O -0.82 2.53 -0.52; O 1.11 -0.33 2.71; O -1.07 -2.55 -1.60; Zr 1.62 -2.14 1.91; Zr -0.44 0.88 3.17; O 2.11 -0.88 -2.46; Zr -0.78 2.12 -2.50; Zr 0.60 3.29 0.78; O 3.33 -0.66 0.86"}, "cell 3": {"from_its_crystal_eV": 0.17, "charge_correction_in_that_eV": 0.35, "film's_bonds_changed": {"broken": {"Zr–O": 11}, "made": {"Zr–O": 10}}, "neighbours_Å": "O 1.80, O 1.84, O 1.88, O 2.25, Zr 3.04", "guest's_Bader_charge_e": 1.83, "cell's_moment_μB": 1.0, "guest's_Hirshfeld_moment_μB": 0.38, "highest_filled_level": {"over_the_film's_valence_edge_eV": 0.65, "share_on_the_guest": 0.32}, "lowest_empty_level": {"over_the_film's_valence_edge_eV": 1.82, "share_on_the_guest": 0.36}, "atoms_within_3.6_Å_of_the_guest_xyz": "O 0.97 0.23 1.50; O 1.34 -0.93 -0.86; O -0.86 -1.50 0.74; O -1.56 1.07 1.22; O -0.28 0.17 -2.64; O 0.42 2.58 -0.87; Zr -1.34 1.95 -1.91; Zr 0.68 -1.83 2.52; Zr 0.54 -1.80 -2.62; Zr -0.19 1.51 2.88; Zr -2.64 -0.57 1.92; O -1.00 -0.72 3.25; O -3.05 0.77 -1.48; O 1.59 -2.91 1.12"}}}, "+4": {"mean_from_its_crystal_eV": {"r²SCAN": -0.78, "r²SCAN+rVV10": -0.98, "PBEsol": -0.78}, "mean_from_the_free_atom_eV": {"r²SCAN": -4.66, "r²SCAN+rVV10": -5.04, "PBEsol": -4.93, "HSE06": -5.38, "DD-PBE0": -5.22}, "r²SCAN_lowest_sites": {"cell 1": {"from_its_crystal_eV": 0.17, "the_same_in_VASP_6.6.1_eV": 0.28, "charge_correction_in_that_eV": 1.13, "film's_bonds_changed": {"broken": {"Zr–O": 7}, "made": {"Zr–O": 7}}, "neighbours_Å": "O 1.82, O 1.84, O 1.84, O 1.85, O 1.94", "guest's_Bader_charge_e": 2.5, "cell's_moment_μB": 0, "atoms_within_3.6_Å_of_the_guest_xyz": "O 0.42 0.79 1.58; O -0.41 0.50 -1.72; O -0.03 -1.77 -0.51; O 1.78 0.22 -0.42; O -1.84 0.04 0.61; Zr -0.64 -1.50 -2.53; O 1.24 -1.97 2.07; Zr 1.86 0.76 -2.44; Zr -1.43 1.10 2.70; O -1.81 2.58 1.18; Zr 2.58 2.17 0.45; Zr 1.41 -3.12 0.28; O -2.58 -1.37 -1.88; O 1.79 2.60 -1.46; Zr -3.20 1.55 -0.10; Zr 1.82 -0.25 3.07; O -1.04 3.08 -1.51"}, "cell 2": {"from_its_crystal_eV": -1.7, "charge_correction_in_that_eV": 0.75, "film's_bonds_changed": {"broken": {"Zr–O": 16}, "made": {"Zr–O": 16}}, "neighbours_Å": "O 1.77, O 1.78, O 1.78, O 1.78", "guest's_Bader_charge_e": 2.49, "cell's_moment_μB": 0, "atoms_within_3.6_Å_of_the_guest_xyz": "O 0.92 -1.52 -0.06; O -0.79 0.15 -1.58; O -1.29 0.06 1.23; O 1.22 1.22 0.44; O -0.82 2.52 -0.53; O 1.11 -0.33 2.71; O -1.08 -2.54 -1.57; Zr 1.61 -2.14 1.92; Zr -0.44 0.88 3.16; O 2.10 -0.89 -2.47; Zr -0.77 2.11 -2.51; Zr 0.60 3.28 0.77; O 3.33 -0.66 0.89"}, "cell 3": {"from_its_crystal_eV": -0.81, "charge_correction_in_that_eV": 0.69, "film's_bonds_changed": {"broken": {"Zr–O": 12}, "made": {"Zr–O": 10}}, "neighbours_Å": "O 1.74, O 1.75, O 1.76, O 1.79", "guest's_Bader_charge_e": 2.48, "cell's_moment_μB": 0, "atoms_within_3.6_Å_of_the_guest_xyz": "O 0.47 -0.14 1.67; O -1.74 -0.09 0.03; O 0.90 -1.30 -0.77; O 0.11 1.65 -0.68; O -0.79 -0.38 -2.56; Zr -1.99 1.13 -1.70; O -1.26 -2.41 1.19; O 2.73 1.61 0.65; O 1.89 0.88 -2.57; Zr 0.03 -2.31 -2.49; Zr 2.08 2.43 -1.17; Zr -0.84 1.06 3.18; Zr 2.55 0.44 2.34; O -1.10 2.80 1.78; Zr 0.24 -2.28 2.64; Zr 2.46 -2.60 -0.21"}}}}, "charges_with_no_value": {"+1": "In r²SCAN an electron lies in the film, away from the guest, in most or all of the cells."}, "doubts": ["Some of these results are doubtful; see the notes after them."], "notes_on_the_results": {"doubts": ["At charge 0 in cell 2, in r²SCAN, r²SCAN+rVV10, PBEsol, HSE06 and DD-PBE0, an electron lies in the film, away from the guest.", "At charge +3 in cell 2, in r²SCAN, r²SCAN+rVV10, PBEsol, HSE06 and DD-PBE0, an electron lies in the film, away from the guest."]}, "run_times": ["relaxations with a learned potential, and not DFT, 30 runs (109 atoms): 7 to 25 s each on one shared H100.", "relaxations at each charge, in r²SCAN at the searches' cutoff, in our DFT code, 3 runs (109 atoms): 2,841 to 4,246 s each on 8 vCPUs (AMD EPYC, Intel Xeon).", "relaxations at each charge, in r²SCAN at the searches' cutoff, in our DFT code, 18 runs (109 atoms): 209 to 1,569 s each on 4 vCPUs (AMD EPYC 9755, Intel Xeon).", "relaxations of the film with the guest taken out, in r²SCAN at the searches' cutoff, in our DFT code, 9 runs (108 atoms): 110 to 721 s each on 4 vCPUs (AMD EPYC 9755).", "single points in r²SCAN, with the search for lower states, in our DFT code, 9 runs (108 atoms): 81 to 518 s each on 8 vCPUs (AMD EPYC 9755).", "single points in r²SCAN, then r²SCAN+rVV10, then PBEsol, with the search for lower states, in our DFT code, 18 runs (108 to 109 atoms): 92 to 507 s each on 8 vCPUs (AMD EPYC, AMD EPYC 9755).", "single points in HSE06, then DD-PBE0, with the search for lower states, in our DFT code, 3 runs (108 atoms): 14 to 18 s each on one H200.", "single points in HSE06, then DD-PBE0, with the search for lower states, in our DFT code, 15 runs (109 atoms): 15 to 48 s each on one H100.", "the free atom in r²SCAN, in our DFT code (1 atoms): 193 s on 8 vCPUs (AMD EPYC).", "the free atom in r²SCAN+rVV10, in our DFT code (1 atoms): 156 s on 8 vCPUs (AMD EPYC).", "the free atom in PBEsol, in our DFT code (1 atoms): 48 s on 8 vCPUs (AMD EPYC).", "the free atom in HSE06, in our DFT code (1 atoms): 116 s on 8 vCPUs (AMD EPYC).", "the free atom in DD-PBE0, in our DFT code (1 atoms): 149 s on 8 vCPUs (AMD EPYC).", "the guest's own crystal, relaxed in r²SCAN, in our DFT code (2 atoms): 9 s on 8 vCPUs (AMD EPYC).", "the guest's own crystal, relaxed in r²SCAN+rVV10, in our DFT code (2 atoms): 16 s on 8 vCPUs (AMD EPYC).", "the guest's own crystal, relaxed in PBEsol, in our DFT code (2 atoms): 8 s on 8 vCPUs (AMD EPYC)."]}